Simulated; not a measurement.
{"formula": "Na2CeCu2S4", "space_group": "C2/m", "property": "orbital make-up of the electronic states", "method": {"name": "r²SCAN, with Löwdin's projections of the states", "program": "our DFT code", "known_error": "In our tests on 61 crystals, our DFT code and VASP agreed within 0.05 eV on a centre and 1 point on a share nine times in ten, but another choice of orbitals often changes a share by 10 to 60% of itself, and typically moves a centre by 0.1 eV, or by 0.3 for an early metal's d and 0.7 for a metal's p."}, "notes": ["Our DFT code projects the states on free atoms' orbitals, made orthogonal by Löwdin's method, and our own script averages over energy, so counts and shares are approximate.", "A shell's centre is the mean energy of the middle 80% of its filled states, over all its element's atoms, and its marks are the means around their 10% and 90% points. Its count includes its share of the bonds, so a formally empty shell has one too.", "Energies are from the valence-band top, and states are counted down to −12 eV, or −17 for Ce 5d and S 3p. A shell may have gaps between its marks, so its centre is a mean and needn't be a level. Weight in a distant band can pull a mark far out, and the centre too.", "The shares of the highest filled and the lowest empty state are means over any states that are degenerate with them. Those within 0.3 eV can differ, since a flatter band nearby can outweigh that state.", "The rest of the states lies in shells that aren't named, such as most elements' outer s, or in no orbital, as between the atoms. Most metals' empty p shells aren't projected on, so their neighbours' counts and shares take in part of that weight.", "The d shell of Ce is wide enough to take in part of the neighbours' states, so its weight in the filled states can be too high.", "These states are calculated without spin–orbit coupling, which would split Ce 4f.", "The remaining notes are on the crystal's structure and ground state.", "r²SCAN leaves the 4f electron of trivalent Ce at the Fermi level, which can make an insulator a metal. A partly filled 4f shell has several states in r²SCAN, and a calculation can end in one that is up to 0.1 eV per atom above the lowest.", "r²SCAN puts Cu's and Ag's filled d levels too high, so such a compound's gap is typically 0.6 to 1.1 eV too narrow, and can close."], "caution": "The crystal's structure or ground state is in some doubt; see the notes after the results.", "structure": {"cell": {"a": 14.146, "b": 3.88, "c": 7.261, "beta": 114.24}, "sites": [["Na", "4i", 0.1347, 0, 0.5657], ["Ce", "2a", 0, 0, 0], ["Cu", "4i", 0.318, 0, 0.012], ["S", "4i", 0.2115, 0, 0.1949], ["S", "4i", 0.4862, 0, 0.2536]], "relaxed_in": "r²SCAN", "starting_structure": "a calculated one from the Alexandria database"}, "values": {"filled_shells": {"Ce 5d": {"electrons_per_atom": 2.3, "centre_eV": null, "lower_mark_eV": null, "upper_mark_eV": -1.4}, "Ce 4f": {"electrons_per_atom": 1.0, "centre_eV": -1.34, "lower_mark_eV": -3.3, "upper_mark_eV": -0.5}, "Cu 3d": {"electrons_per_atom": 9.7, "centre_eV": -2.2, "lower_mark_eV": -3.9, "upper_mark_eV": -0.9}, "S 3p": {"electrons_per_atom": 4.8, "centre_eV": -3.16, "lower_mark_eV": -4.8, "upper_mark_eV": -0.9}}, "shares_within_0.3_eV_of_the_valence_band_top_percent": {"S 3p": 44, "Cu 3d": 44, "Ce 4f": 7, "Ce 5d": 2, "the rest": 2}, "shares_within_0.3_eV_of_the_conduction_band_bottom_percent": {"Ce 4f": 96, "S 3p": 2, "Ce 5d": 1, "Cu 3d": 1, "the rest": 1}, "shares_of_the_highest_filled_state_percent": {"S 3p": 44, "Cu 3d": 39, "Ce 4f": 15, "the rest": 1}, "shares_of_the_lowest_empty_state_percent": {"Ce 4f": 99, "the rest": 1}}, "ground_state": {"method": "r²SCAN", "program": "our DFT code", "energy_above_hull_meV_per_atom": 1, "magnetic_order": "none"}, "notes_on_the_results": {"notes": ["Part of Ce 5d lies far down, among the s bands, which pull its lower mark down to −12.8 eV, and can pull its centre too, which comes out at −4.38 eV, so neither is given as a value.", "The remaining notes are on the crystal's structure and ground state.", "Its Ce comes out tetravalent, with no moment, which is doubtful in a compound without N, O, F or Cl: in our tests Ce was trivalent in all 30 such compounds that had a gap and a measured structure, though most of their formulas ask for that. So the real crystal, if it exists, may have moments on Ce, and then a narrower gap or none, whatever the method's usual error."]}, "run_times": {"this_property": ["Our DFT code, r²SCAN single point with density of states (9 atoms, 320 k-points, 2,025-point k-mesh for the density of states): 53 s on 16 vCPUs (Intel Xeon)."]}}